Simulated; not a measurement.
{"formula": "CaY2AgAu2Al3", "space_group": "Amm2", "property": "plasma frequency and Fermi velocity", "method": {"name": "r²SCAN", "program": "The DFT code and BoltzTraP2 26.3.1", "known_error": "In our tests on 28 metals, its plasma frequencies missed the measured ones by 13% in the median and were mostly too high, most of all in the magnets Fe and FeSn, at 1.7 and 2.6 times the measured."}, "notes": ["BoltzTraP2 interpolated the bands from 480 irreducible k-points. The sums over the Fermi surface are at 300 K, without spin–orbit coupling. The plasma frequency is Drude's, unscreened. All electrons are taken to have one mean free path λ, which isn't calculated. Correlations that make electrons heavier are left out."], "structure": {"cell": {"a": 4.216, "b": 12.451, "c": 7.223}, "sites": [["Ca", "2a", 0, 0, 0], ["Y", "4d", 0, 0.2088, 0.3731], ["Ag", "2a", 0, 0, 0.584], ["Au", "4e", 0.5, 0.1678, 0.0836], ["Al", "2b", 0.5, 0, 0.348], ["Al", "4e", 0.5, 0.1191, 0.7004]], "relaxed_in": "r²SCAN", "starting_structure": "a calculated one from the Open Quantum Materials Database"}, "values": {"plasma_frequency_eV": 4.03, "rms_fermi_velocity_1e5_m_per_s": 4.97, "resistivity_times_mean_free_path_1e-16_ohm_m2": 16.2, "lowest_plasma_frequency_eV": 3.64, "highest_plasma_frequency_eV": 4.59, "resistivity_times_mean_free_path_along_best_axis_1e-16_ohm_m2": 11.3, "resistivity_times_mean_free_path_along_worst_axis_1e-16_ohm_m2": 21.0}, "ground_state": {"method": "r²SCAN", "program": "dft", "energy_above_hull_meV_per_atom": 44, "magnetic_order": "none"}, "notes_on_the_results": {"notes": ["The plasma frequency is 4.59 eV along a, 3.78 along b and 3.64 along c, with a root mean square of 4.03. On their own k-mesh, these sums have 0.53 states per eV and atom at the Fermi level.", "The resistivity times λ is 11.3 × 10⁻¹⁶ Ω m² along a, 20.4 along b and 21.0 along c, with a harmonic mean of 16.2."]}, "run_times": {"this_property": ["r²SCAN single point with band energies (9 atoms, 224 k-points, bands at 81 k-points): 29 s on 4 vCPUs (AMD EPYC).", "r²SCAN single point with band energies, 4 runs (9 atoms, 224 k-points): from 8 s to 18 s (both of those: bands at 320 k-points) on 16 vCPUs (AMD EPYC), summing to 54 s.", "BoltzTraP2, band interpolation and Boltzmann transport, 3 runs (9 atoms, 6 bands): from 6 s (81 irreducible k-points) to 6 s (480 irreducible k-points) on 4 vCPUs (AMD EPYC), summing to 18 s.", "Together these used 18 vCPU-minutes."]}}